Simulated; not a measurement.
{"formula": "Zn2(O2)F4", "space_group": "C2/m", "property": "band gap", "method": {"name": "HSE06, without phonons or spin–orbit coupling", "program": "dft", "known_error": "We have no test on such magnets, and in our tests on 44 magnetic insulators of 3d metals HSE06 missed the measured gap by 0.7 eV on average."}, "notes": ["Whether the gap is direct is judged in the zone of the magnetic cell, which is twice as large as the crystal's primitive cell and folds its bands.", "The remaining notes are on the crystal's structure and ground state.", "r²SCAN+rVV10 can choose the wrong magnetic order, or give one to a crystal that really has none."], "caution": "The crystal's structure or ground state is in some doubt; see the notes after the results.", "values": {"band_gap_eV": 4.61, "gap_type": "indirect", "least_direct_gap_eV": 4.8, "sizes_of_the_largest_moments_within_atomic_spheres_μB": {"O": 0.57}}, "structure": {"cell": {"a": 5.417, "b": 3.12, "c": 12.042, "beta": 98.16}, "sites": [["Zn", "4i", 0.2203, 0, 0.1689], ["O", "4i", 0.0345, 0, 0.5496], ["F", "4i", 0.1381, 0, 0.9108], ["F", "4i", 0.421, 0, 0.7506]], "relaxed_in": "r²SCAN+rVV10", "starting_structure": "a calculated one from the Alexandria database"}, "ground_state": {"method": "r²SCAN+rVV10", "program": "dft", "energy_above_hull_meV_per_atom": 71, "band_gap_eV": 2.72, "magnetic_order": "antiferromagnetic"}, "notes_on_the_results": {"notes": ["The remaining notes are on the crystal's structure and ground state.", "In its magnetic order, a distortion strains the crystal by up to 0.7% and shifts atoms by up to 0.05 Å, which is averaged out in the structure that is given."]}, "run_times": {"this_property": ["HSE06 single point with band energies (16 atoms, 40 k-points, bands at 7 k-points, spin-polarised): 24 s on 16 vCPUs (AMD EPYC)."]}}